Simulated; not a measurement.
{"property": "binding of a point defect to a dislocation", "host": "GaAs", "host_structure": "zinc-blende", "dislocation": "perfect 60° dislocation", "burgers_vector": "1/2⟨110⟩, 4.01 Å long", "line": "⟨110⟩", "glide_plane": "{111}", "core": "Ga core", "form": "glide set, with a 5/7 ring and a single period (rings as seen along the line)", "defect": "N in place of As", "series": ["Substitutes for As, and its vacancy, at the perfect 60° dislocation (Ga core) in GaAs, by defect", "N in place of As at the dislocations of GaAs, by dislocation"], "definition": "The defect's energy in the perfect crystal less that at its best place found at the core, each over the same cell without it, so that a positive value means attraction. The defect is defined by the atoms added and removed, and may take any shape. The main value has the Fermi level at the middle of each method's own gap, and on each side the charge that HSE06 makes stable there, among those found. The cores' own bands keep their filling.", "cell": "A periodic cell of 576 atoms, 16.0 Å long along the line, has two straight dislocations of opposite sign. Each lies 20 Å from the nearest other, and the cell was strained to cancel its mean stress, except along the line. They were begun undissociated, and the cell is too small for widely split partials. The two cores are chemically unlike, and can carry opposite charges, which shifts each one's electrostatic potential. One dislocation takes the defect.", "method": "Plane-wave PAW DFT in our DFT code, at 0 K, with no vibrations or spin–orbit coupling. Every run has a cutoff of 330 eV (the middle of its fade, and below the program's default for many elements), with our DFT code's larger frozen core for As, and Gaussian smearing of 0.01 eV. r²SCAN relaxed the structures, at its own lattice. The values in HSE06 and a dielectric-dependent r²SCAN hybrid (8.6% exact exchange, which is 1/ε∞ in r²SCAN) are single points on those. Each supercell's energy follows our DFT code's search for lower electronic states, magnetic ones included. The reference is a perfect supercell of 576 atoms with the same length along the line. Forces are under 0.02 eV/Å, at the k-point (¼, ¼, ¼). Charged cells have Kumagai and Oba's correction, with r²SCAN's static permittivity (a mean of 13.7), and the two cells are aligned by the potential at the atoms farthest from the cores. A charge counts only where our own test finds its carriers bound to the defect, and not spread through the cell or along a core. A carrier that only a hybrid's own relaxation would trap is missed.", "search": "At the core the learned potential PET-MAD made 57 relaxations, from unlike sites and from random leaps. At each charge of the main search another learned potential relaxed 37 starts. DFT relaxed 20 structures: the lowest of those and some sites picked for their strain or bonding, and at other charges its own lowest and some with a bond opened. The perfect crystal was searched likewise, with 4 in DFT.", "known_errors": "This kind of calculation missed its small check against measurements. In Si, r²SCAN binds neutral O 44% and neutral B 90% more strongly than measured, and neutral Au 53% more weakly, though measurements average over sites. A weaker check of sites, mostly against images of nitride alloys, passed with 9 of 10: in eight cases in GaN, AlN and diamond (four from one experiment) r²SCAN puts the solute on the observed side of the core, as its size alone would, and in GaN it picks the dislocation that gathers more Al, but not the one that gathers more Mg. Binding energies in other hosts, and the charge levels, are unchecked. In 15 repeats, a cell with 1.8 times the atoms changed r²SCAN's binding by 0.025 eV (3%) on average, and by up to 0.08 eV (20%) for a charged dopant in GaAs. In 5, a longer line changed it by 0.016 eV (1%) on average. In 29 random cases, two searches from different seeds, one twice as wide and neither with exchanges of atoms, gave main values within 0.05 eV in 25. For a vacancy and an interstitial in SiC they differed by 0.6 and 0.7 eV (19 and 66%). In 6 cases the energy at some charge differed by over 0.1 eV, so the other charges and the levels are less sure. On 67 bindings in 14 semiconductors, r²SCAN in VASP differed by 0.024 eV (2%) on average, and at most by 0.18 eV (43%), for Cu in InP. That leaves out five in which VASP ended in another spin state, and those in which it gave no value. In 58 tests of r²SCAN, PBEsol and RPBE on small cells, these settings gave forces within 0.5% of those at 600 eV with the default cores.", "charge": {"at_the_core": 0, "in_the_perfect_crystal": 0}, "binding_energy_eV": {"r²SCAN": 0.99, "HSE06": 1.02, "dielectric-dependent r²SCAN hybrid": 1.03}, "agreement": "All find attraction. They span 0.04 eV, or 4% of their mean size.", "by_charge": {"+2": {"r²SCAN at the core": "leaves holes in a band", "r²SCAN in the perfect crystal": "leaves holes in a band"}, "0": {"r²SCAN at the core": "4 Ga at 1.99–2.04 Å, 0.0 μB", "r²SCAN in the perfect crystal": "4 Ga at 2.07 Å, 0.0 μB", "binding_eV": {"r²SCAN": 0.99, "HSE06": 1.02}}, "−1": {"r²SCAN at the core": "4 Ga at 1.99–2.04 Å, 1.0 μB", "r²SCAN in the perfect crystal": "4 Ga at 2.06 Å, 1.0 μB, and metastable, as freeing carriers to a band gains 0.38 eV"}, "−2": {"r²SCAN at the core": "4 Ga at 1.96–2.06 Å, 0.0 μB", "r²SCAN in the perfect crystal": "4 Ga at 2.05 Å, 0.0 μB, and metastable, as freeing carriers to a band gains 0.89 eV"}}, "charge_levels": {"about": "Transitions between the charges that count, in eV above the perfect crystal's valence edge, so with no shallow, hydrogen-like ones. HSE06 has only the charges that r²SCAN makes stable in or near its gap, at the core or in the crystal. The core's are given only within the window in which the clean core stays neutral, as judged by the clean array's bands and by opening or forming a bond to trap two carriers, with like trials of one.", "r²SCAN": {"crystal's_gap": 0.96, "in_the_perfect_crystal": "none found", "window": [0.16, 0.72], "at_the_core": "none found", "binding_eV_with_the_Fermi_level_at_the_window's_ends": [0.99, 1.0]}, "HSE06": {"crystal's_gap": 1.36, "in_the_perfect_crystal": "none found", "window": [0.17, 1.08], "at_the_core": {"0/−1": 0.98, "−1/−2": 1.01}, "binding_eV_with_the_Fermi_level_at_the_window's_ends": [1.02, 1.19]}}, "by_place": {"about": "r²SCAN's binding at each unlike place that it relaxed, with the charge 0 there and in the perfect crystal.", "columns": ["x from the core's middle (Å)", "y", "the clean site's volume (% over the crystal's)", "nearest atoms", "binding (eV)"], "rows": [[-0.5, 3.3, -5.9, "4 Ga at 1.99–2.04 Å", 0.99], [2.7, 3.2, -4.8, "4 Ga at 2.01–2.06 Å", 0.76], [-0.6, 3.5, -5.9, "4 Ga at 1.96–2.05 Å", 0.4], [-2.2, -0.2, 2.1, "4 Ga at 1.96–2.15 Å", 0.04], [-9.8, 9.5, 0.2, "4 Ga at 2.06–2.07 Å", -0.01, "between the dislocations"], [-0.8, -3.7, 15.2, "3 Ga at 1.92–1.96 Å", -0.75]]}, "structures_in_r²SCAN": {"about": "Of the main states. Atoms are given in Å from the guest, with z along the line, and at the core y normal to {111}. The crystal's nearest neighbours are 2.45 Å apart. A Löwdin charge depends on its basis, and suits only a comparison of the two places.", "clean_core": {"period_ang": 4.01, "in_8.02_ang_of_line": {"rings_of_3_4_5_or_7_atoms": {"5": 2, "7": 6}, "atoms_without_their_four_usual_neighbours": {"Ga bonded to 2 As and 1 Ga": 2, "Ga bonded to 3 As and 1 Ga": 2}}, "shortest_and_longest_bonds_ang": {"Ga–As": [2.38, 2.65], "Ga–Ga": [2.42, 2.42]}, "least_and_greatest_bond_angle_deg": [93, 143]}, "at_the_core": {"ang_from_the_core's_middle": 3.3, "side": "the extra half-plane's (compressed)", "clean_site's_Voronoi_volume_percent_over_the_crystal's": -5.9, "clean_site's_neighbours": {"Ga": 4}, "electron's_potential_energy_at_the_clean_site_over_the_far_atoms'_eV": 0.1, "nearest_atoms": "4 Ga at 1.99–2.04 Å", "ang_off_its_site": 0.19, "host_atoms_that_moved_over_0.3_bonds": 0, "Lowdin_charge_e": -0.74, "moment_added_to_the_cell_muB": 0.0, "atoms": ["N 0.00 0.00 0.00", "Ga 0.30 -1.88 0.59", "Ga -0.95 0.57 -1.68", "Ga 1.89 0.69 -0.19", "Ga -1.00 0.64 1.66", "As 3.19 -0.10 1.69", "As -3.20 -0.32 -1.78", "As 2.15 3.09 -0.20", "As -1.17 2.99 -1.99", "As -1.17 3.04 1.92", "As -0.01 -0.15 3.79", "Ga 2.56 -2.43 1.41", "As -1.56 -3.45 0.44", "As 3.13 -0.16 -2.20", "As -3.22 -0.29 2.10", "As -0.04 -0.11 -3.97", "Ga 0.34 -2.37 -3.25", "Ga -2.88 -2.74 -1.57", "Ga 2.62 -2.53 -2.48"]}, "in_the_perfect_crystal": {"nearest_atoms": "4 Ga at 2.07 Å", "ang_off_its_site": 0.0, "host_atoms_that_moved_over_0.3_bonds": 0, "Lowdin_charge_e": -0.71, "moment_added_to_the_cell_muB": 0.0, "relaxation_volume_from_the_cell's_pressure_ang3": -29.3, "atoms": ["N 0.00 0.00 0.00", "Ga 0.00 -2.07 0.00", "Ga 1.95 0.69 0.00", "Ga -0.97 0.69 1.69", "Ga -0.97 0.69 -1.69", "As 3.37 0.00 -1.95", "As 3.37 0.00 1.95", "As 1.12 -3.17 -1.95", "As 1.12 -3.17 1.95", "As -1.12 3.18 -1.95", "As -1.12 3.18 1.95", "As 2.24 3.18 0.00", "As -3.37 0.00 1.95", "As -3.37 0.00 -1.95", "As -2.25 -3.18 0.00", "As 0.00 0.00 3.91", "As 0.00 0.00 -3.91"]}}, "run_times": ["r²SCAN relaxation of the host alone in the dipole's cell, with a search for lower electronic states, in our DFT code (576 atoms): 45 s on one H200.", "a search of a defect's sites and shapes, with the learned potential PET-MAD, 2 runs (576 atoms): 268 to 301 s each on 16 vCPUs (AMD EPYC).", "r²SCAN relaxation of the defect in the dipole's cell, with a search for lower electronic states, in our DFT code, 20 runs (576 atoms): 48 to 111 s each on one H100.", "relaxations with a learned potential, and not DFT, 8 runs (576 atoms): 4 to 9 s each on one shared H100.", "r²SCAN relaxation of the host after the guest has left, in the dipole's cell, with a search for lower electronic states, in our DFT code, 2 runs (576 atoms): 60 to 61 s each on one H100.", "HSE06 single point of the defect in the dipole's cell, with a search for lower electronic states, in our DFT code, 3 runs (576 atoms): 106 to 121 s each on one H100.", "HSE06 single point of the host alone in the dipole's cell, with a search for lower electronic states, in our DFT code (576 atoms): 92 s on one H200.", "r²SCAN relaxation of carriers that the clean core traps, in the dipole's cell, with a search for lower electronic states, in our DFT code, 5 runs (576 atoms): 67 to 129 s each on one H100.", "r²SCAN relaxation of carriers that the clean core traps, in the dipole's cell, with a search for lower electronic states, in our DFT code (576 atoms): 73 s on one H200.", "dielectric-dependent r²SCAN hybrid single point of the defect in the dipole's cell, with a search for lower electronic states, in our DFT code (576 atoms): 131 s on one H100.", "dielectric-dependent r²SCAN hybrid single point of the host alone in the dipole's cell, with a search for lower electronic states, in our DFT code (576 atoms): 111 s on one H200.", "r²SCAN relaxation of the host alone in the perfect supercell, with a search for lower electronic states, in our DFT code (576 atoms): 41 s on one H100.", "r²SCAN relaxation of the defect in the perfect supercell, with a search for lower electronic states, in our DFT code, 4 runs (576 atoms): 47 to 74 s each on one H100.", "HSE06 single point of the defect in the perfect supercell, with a search for lower electronic states, in our DFT code, 2 runs (576 atoms): 106 to 119 s each on one H100.", "HSE06 single point of the host alone in the perfect supercell, with a search for lower electronic states, in our DFT code (576 atoms): 87 s on one H200.", "dielectric-dependent r²SCAN hybrid single point of the defect in the perfect supercell, with a search for lower electronic states, in our DFT code (576 atoms): 128 s on one H100.", "dielectric-dependent r²SCAN hybrid single point of the host alone in the perfect supercell, with a search for lower electronic states, in our DFT code (576 atoms): 114 s on one H200."]}